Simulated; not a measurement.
{"material": "amorphous Al₅₀Si₂₀Hf₁₈La₁₂ oxide", "family": "amorphous high-κ oxides", "design": {"base": "Al", "second": "La", "second_percent": 12, "third": "Hf", "third_percent": 18, "fourth": "Si", "fourth_percent": 20, "nitrogen": 0}, "nominal_atomic_percent": {"Al": 18.59, "Hf": 6.69, "La": 4.46, "O": 62.83, "Si": 7.43}, "method": "One cell of this glass, which learned potentials quenched from the melt and DFT then relaxed. One cell's values scatter about the glass's. Springs kept the hot anions from pairing. So fast a quench leaves more disorder than a real glass has, and the composition may really crystallise or unmix. VASP then calculated the cells in r²SCAN+rVV10 at one k-point, without spin. A cell counts as relaxed if no force is over 0.15 eV/Å. A learned potential proposes how the ions follow a strain or a field, and directions in which it slides are pinned. That can leave one cell's modulus a fifth too high. The moduli are Voigt's averages, an upper bound. Neighbours are counted within 1.32 times the cation's usual distance to its three nearest anions, and their means are over the cations. The mean bond length averages each kind of bond's median. The formation energy is from the elements' crystals and molecules, whose runs had their own cutoff and k-meshes, with no correction. The electrons' responses are plain r²SCAN's. The spectrum is of independent electrons on a finer mesh, with the empty bands raised by HSE06's shift. Tauc's line is fitted where α is 30,000 to 200,000 per cm, and no gap is given where it ends well below the cells' lowest transitions. The index is at 633 nm, from ε∞ in a finite field, with that spectrum's dispersion.", "check_against_measurements": {"summary": "Against measurements on dense films and bulk glasses of oxides and oxynitrides, this method's mean error, and its root-mean-square error in a change, were: density 1% low and 5% (45 cases); Young's modulus 18% low and 21% (29 cases); index 1% high and 3% (34 cases); dielectric constant κ 3% low and 37% (76 cases); Tauc gap 13% low and 23% (31 cases, and 1 with no value). Over amorphous materials of all sorts, they were 1% high and 2% for 50 bond lengths, and 1% high and 13% for 53 coordination numbers. No formation energy or thermal conductivity was compared.", "properties": {"density": {"bar": "met", "least_change_taken_as_resolved": "12%"}, "Young's modulus": {"bar": "missed, with an error in a change of 21% (23% among films), against a bar of 11% and 64% for predicting no change", "least_change_taken_as_resolved": "26%"}, "refractive index": {"bar": "missed, with an error in a change of 4.1% among films, against a bar of 3.5% and 19% for predicting no change", "least_change_taken_as_resolved": "7%"}, "dielectric constant κ": {"bar": "missed, with an error in a change of 37% (45% among films), against a bar of 15% and 90% for predicting no change", "least_change_taken_as_resolved": "57%"}, "Tauc gap": {"bar": "missed, with an error in a change of 23%, against a bar of 9% and 39% for predicting no change", "least_change_taken_as_resolved": "26%"}, "mean bond length": {"bar": "missed, with an error in a change of 2.7% among films, against a bar of 2% and 22% for predicting no change", "least_change_taken_as_resolved": "4%"}, "mean coordination number": {"bar": "missed, with an error in a change of 13% (15% among films), against a bar of 10% and 69% for predicting no change", "least_change_taken_as_resolved": "17%"}}}, "atoms_in_the_cell": {"Al": 18, "Hf": 7, "La": 4, "O": 61, "Si": 7}, "density_g_per_cm3": 4.969, "youngs_modulus_gpa": 130.483, "mean_coordination": 5.167, "mean_bond_length_angstrom": 1.968, "formation_energy_ev_per_atom": -3.361, "static_dielectric_constant": 11.196, "refractive_index": 1.797, "tauc_gap_ev": 6.099, "bulk_modulus_gpa": 106.125, "shear_modulus_gpa": 50.376, "electronic_dielectric_constant": 3.17, "hse06_gap_between_levels_at_gamma_ev": 5.665, "failures": [], "structure_from_the_learned_potential": {"cubic_cell_side_angstrom": 10.509, "positions_angstrom": {"Al": [[1.841, 0.399, 7.947], [8.043, 6.297, 5.465], [0.976, 1.116, 0.364], [5.757, 0.831, 6.309], [8.495, 6.379, 0.087], [1.091, 9.095, 1.377], [2.515, 0.957, 5.195], [0.605, 2.927, 6.726], [1.331, 2.532, 2.591], [8.705, 5.198, 7.796], [3.844, 0.129, 0.925], [4.749, 10.074, 8.908], [3.25, 5.768, 2.27], [4.828, 5.203, 4.435], [6.356, 8.979, 0.978], [7.12, 3.436, 5.311], [1.238, 9.233, 4.072], [7.909, 9.323, 4.796]], "Hf": [[0.054, 6.871, 3.073], [1.574, 6.25, 10.002], [4.208, 8.855, 3.613], [9.792, 8.377, 7.783], [4.484, 2.341, 3.486], [3.3, 2.831, 9.816], [6.963, 6.703, 2.663]], "La": [[8.673, 1.682, 2.066], [2.488, 7.897, 6.749], [7.935, 1.773, 8.442], [5.306, 6.082, 9.544]], "O": [[1.66, 1.524, 9.251], [3.176, 6.087, 8.322], [4.953, 3.807, 0.057], [9.324, 6.6, 6.91], [9.824, 3.765, 8.203], [7.062, 1.968, 6.249], [8.725, 10.08, 8.701], [7.444, 2.762, 0.103], [2.78, 9.713, 4.935], [10.024, 5.311, 10.297], [0.918, 7.685, 4.863], [10.35, 10.057, 0.231], [3.974, 4.309, 3.02], [0.001, 8.942, 2.799], [3.367, 6.126, 0.532], [9.021, 7.936, 9.789], [4.281, 1.12, 10.034], [6.164, 8.717, 2.716], [9.441, 5.556, 4.304], [2.193, 10.241, 0.623], [6.949, 7.215, 6.577], [7.752, 10.013, 0.691], [0.873, 7.31, 8.494], [9.151, 9.454, 6.081], [3.834, 5.415, 5.904], [6.021, 2.411, 2.158], [0.783, 9.621, 7.436], [7.821, 4.616, 6.404], [5.317, 8.442, 8.105], [1.595, 5.74, 2.765], [1.64, 4.338, 7.008], [1.565, 4.16, 9.754], [4.335, 0.274, 2.611], [2.474, 8.691, 2.684], [4.469, 6.742, 3.199], [3.27, 9.939, 7.992], [0.848, 7.444, 0.867], [5.458, 3.508, 4.811], [0.127, 3.31, 5.125], [10.388, 3.588, 2.616], [10.1, 2.426, 10.468], [5.878, 0.599, 8.036], [4.399, 1.157, 5.258], [8.244, 3.249, 3.952], [8.828, 6.612, 1.847], [8.127, 7.711, 4.202], [1.928, 1.649, 6.69], [4.605, 8.039, 5.516], [7.686, 5.562, 9.183], [6.424, 9.693, 5.768], [0.403, 1.122, 2.101], [6.707, 4.962, 1.518], [6.598, 5.688, 4.365], [3.992, 3.672, 8.077], [2.378, 2.453, 1.144], [0.643, 0.288, 4.796], [6.742, 7.326, 0.538], [4.898, 9.37, 0.132], [8.565, 0.406, 4.287], [9.768, 1.518, 6.73], [2.462, 2.138, 3.869]], "Si": [[10.469, 3.826, 9.76], [6.274, 3.496, 0.962], [8.941, 9.518, 10.204], [3.147, 4.778, 7.236], [9.712, 3.974, 4.048], [9.721, 0.426, 5.533], [5.814, 8.301, 6.566]]}}, "structure_relaxed_by_dft": {"cubic_cell_side_angstrom": 10.499, "positions_angstrom": {"Al": [[1.836, 0.394, 7.94], [8.05, 6.286, 5.46], [0.971, 1.12, 0.363], [5.752, 0.821, 6.297], [8.491, 6.377, 0.089], [1.079, 9.1, 1.38], [2.512, 0.953, 5.184], [0.608, 2.914, 6.715], [1.339, 2.557, 2.586], [8.71, 5.191, 7.791], [3.835, 0.123, 0.92], [4.743, 10.059, 8.902], [3.259, 5.759, 2.263], [4.823, 5.19, 4.429], [6.339, 8.972, 0.994], [7.11, 3.434, 5.299], [1.227, 9.23, 4.067], [7.897, 9.312, 4.775]], "Hf": [[0.071, 6.863, 3.053], [1.573, 6.25, 9.998], [4.198, 8.849, 3.618], [9.77, 8.376, 7.778], [4.473, 2.336, 3.476], [3.302, 2.829, 9.809], [6.973, 6.691, 2.67]], "La": [[8.676, 1.681, 2.059], [2.467, 7.877, 6.733], [7.911, 1.791, 8.423], [5.3, 6.093, 9.533]], "O": [[1.648, 1.529, 9.238], [3.159, 6.078, 8.315], [4.945, 3.811, 0.066], [9.321, 6.592, 6.9], [9.821, 3.764, 8.204], [7.055, 1.959, 6.227], [8.71, 10.081, 8.692], [7.437, 2.754, 0.093], [2.77, 9.7, 4.934], [10.023, 5.315, 10.29], [0.917, 7.674, 4.854], [10.329, 10.063, 0.239], [3.98, 4.303, 3.008], [10.481, 8.938, 2.8], [3.376, 6.143, 0.53], [9.007, 7.935, 9.788], [4.274, 1.111, 10.019], [6.158, 8.706, 2.732], [9.43, 5.557, 4.291], [2.182, 10.238, 0.615], [6.944, 7.194, 6.57], [7.731, 10.008, 0.696], [0.859, 7.313, 8.498], [9.128, 9.448, 6.072], [3.83, 5.414, 5.899], [6.019, 2.406, 2.157], [0.767, 9.62, 7.425], [7.831, 4.6, 6.396], [5.322, 8.428, 8.107], [1.603, 5.709, 2.753], [1.643, 4.315, 7.016], [1.577, 4.158, 9.76], [4.338, 0.264, 2.601], [2.456, 8.699, 2.68], [4.455, 6.74, 3.206], [3.26, 9.918, 7.99], [0.842, 7.441, 0.882], [5.44, 3.495, 4.817], [0.136, 3.314, 5.115], [10.376, 3.599, 2.601], [10.096, 2.425, 10.468], [5.87, 0.588, 8.024], [4.399, 1.137, 5.239], [8.237, 3.24, 3.944], [8.833, 6.599, 1.845], [8.125, 7.694, 4.2], [1.932, 1.64, 6.681], [4.597, 8.034, 5.515], [7.684, 5.555, 9.178], [6.42, 9.678, 5.764], [0.423, 1.135, 2.105], [6.714, 4.956, 1.522], [6.591, 5.67, 4.365], [4.015, 3.67, 8.072], [2.4, 2.464, 1.149], [0.641, 0.293, 4.791], [6.745, 7.324, 0.552], [4.883, 9.347, 0.133], [8.553, 0.407, 4.272], [9.76, 1.525, 6.725], [2.459, 2.14, 3.866]], "Si": [[10.468, 3.824, 9.758], [6.273, 3.496, 0.961], [8.921, 9.519, 10.197], [3.152, 4.766, 7.231], [9.703, 3.972, 4.038], [9.706, 0.428, 5.526], [5.812, 8.285, 6.561]]}}, "run_times": ["melt and quench on the learned potential PET-MAD-S 1.6 (with VASP's single points, to correct its pressure), 6 runs (97 to 102 atoms): 3,258 to 8,862 s each on 4 vCPUs (AMD EPYC, Intel Xeon).", "r²SCAN+rVV10 relaxation in VASP, 6 runs (97 to 102 atoms): 265 to 2,814 s each on 16 vCPUs (AMD EPYC, Intel Xeon).", "r²SCAN response to a field in VASP, 4 runs (97 to 102 atoms): 993 to 1,905 s each on 16 vCPUs (AMD EPYC, Intel Xeon).", "r²SCAN+rVV10 force constants in VASP, 4 runs (97 to 102 atoms): 531 to 944 s each on 16 vCPUs (AMD EPYC).", "r²SCAN+rVV10 elastic constants in VASP, 6 runs (97 to 102 atoms): 800 to 1,554 s each on 16 vCPUs (AMD EPYC, Intel Xeon).", "HSE06 levels in VASP, 4 runs (97 to 102 atoms): 123 to 237 s each on 16 vCPUs (AMD EPYC, Intel Xeon).", "r²SCAN optical spectrum in VASP, 4 runs (97 to 102 atoms): 613 to 796 s each on 16 vCPUs (AMD EPYC)."]}